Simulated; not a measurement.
{"formula": "La2RuPd3As4", "space_group": "P-4m2", "property": "Bader charges", "method": {"name": "r²SCAN, with Bader's analysis of the density", "program": "our DFT code", "known_error": "In our tests on over 100 crystals, our DFT code's and VASP's mean charges of an element differed by 0.01 e in the median, and by about 0.3 e at most, in perchlorates, where our DFT code's match a calculation with all the electrons."}, "notes": ["Sites are numbered by element in the order of the structure's list, and are given only where an element's atoms differ by 0.05 e or more.", "A Bader charge is not an oxidation state: in a salt it's usually smaller, and in an alloy it also counts how the atoms share the space.", "Our own script averages the atoms' charges, and gives any maximum of the density on a bond between two like atoms of a non-metal or metalloid to those atoms.", "Electrons between the atoms, as in an electride, count as an atom's unless the density has a maximum there.", "The remaining notes are on the crystal's structure and ground state.", "r²SCAN can give a metal moments that are too large, or that the real one lacks, and can choose the wrong order."], "caution": "The crystal's structure or ground state is in some doubt; see the notes after the results.", "values": {"mean_charges_e": {"La": 1.62, "Ru": -0.28, "Pd": -0.47, "As": -0.39}, "charges_of_unlike_sites_e": {"Pd1": -0.39, "Pd2": -0.5, "As1": -0.3, "As2": -0.3, "As3": -0.47}, "mean_basin_volumes_Å3": {"La": 21.5, "Ru": 19.2, "Pd": 18.6, "As": 19.0}}, "structure": {"cell": {"a": 4.389, "c": 10.065}, "sites": [["La", "2g", 0, 0.5, 0.2522], ["Ru", "1a", 0, 0, 0], ["Pd", "1b", 0.5, 0.5, 0], ["Pd", "2g", 0, 0.5, 0.6231], ["As", "1c", 0.5, 0.5, 0.5], ["As", "1d", 0, 0, 0.5], ["As", "2g", 0, 0.5, 0.8709]], "relaxed_in": "r²SCAN", "starting_structure": "a calculated one from the Alexandria database"}, "ground_state": {"method": "r²SCAN", "program": "our DFT code", "energy_above_hull_meV_per_atom": 88, "magnetic_order": "antiferromagnetic"}, "notes_on_the_results": {"notes": ["The remaining notes are on the crystal's structure and ground state.", "The ground state leaves out spin–orbit coupling, which is strong on Ru, and can change or remove the moments, and with them the order and any gap."]}, "run_times": {"this_property": ["Our DFT code, r²SCAN single point with Bader charges (20 atoms, 256 k-points, spin-polarised): 1.8 min on 16 vCPUs (Intel Xeon)."]}}